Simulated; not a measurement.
{"formula": "SrGa2(P2O7)2", "space_group": "P-1", "property": "large polarons", "method": {"name": "r²SCAN, by Fröhlich's model and Feynman's solution of it, from the band masses, the Born charges and the vibrations at Γ", "program": "dft", "known_error": "In our tests on six simple semiconductors and halides, the electrons' coupling lay within 20% of the value that follows from measurements in five (listed by Devreese, arXiv:cond-mat/0004497) and was half of it in CuCl (whose measured phonon we took from memory), and holes, edges of d or f bands and compounds of Pb, Bi or Po weren't tested."}, "notes": ["Masses are in electron masses, at the polar phonons' energy from each band edge, and α is the Fröhlich coupling. The model leaves out short-range forces, which can trap a carrier whatever its α.", "Here k is in the reciprocal vectors of the cell that is given.", "The remaining notes are on the crystal's structure and ground state.", "The gap in r²SCAN is typically 20 to 30% too narrow, by our tests."], "caution": "Some of these results are doubtful; see the notes after them.", "structure": {"cell": {"a": 4.741, "b": 7.08, "c": 7.732, "alpha": 90.03, "beta": 87.32, "gamma": 73.15}, "sites": [["Sr", "1a", 0, 0, 0], ["Ga", "1b", 0, 0, 0.5], ["Ga", "1e", 0.5, 0.5, 0], ["P", "2i", 0.0362, 0.3766, 0.2434], ["P", "2i", 0.384, 0.2342, 0.6961], ["O", "2i", 0.0961, 0.1836, 0.3372], ["O", "2i", 0.117, 0.6453, 0.9235], ["O", "2i", 0.1777, 0.103, 0.7008], ["O", "2i", 0.1912, 0.4525, 0.6455], ["O", "2i", 0.317, 0.4319, 0.2072], ["O", "2i", 0.3748, 0.8154, 0.4429], ["O", "2i", 0.4896, 0.2433, 0.8809]], "relaxed_in": "r²SCAN", "starting_structure": "a guess, made by putting other elements into another crystal's structure, and relaxing or resizing it with learned potentials"}, "values": {"electron_frohlich_coupling": 3.04, "electron_polaron_binding_meV": 172, "electron_polaron_mass_m_e": 0.95, "hole_frohlich_coupling": 9.82, "hole_polaron_binding_meV": null, "hole_polaron_mass_m_e": null, "mean_longitudinal_polar_phonon_meV": 54}, "ground_state": {"method": "r²SCAN", "program": "dft", "energy_above_hull_meV_per_atom": 0, "magnetic_order": "none"}, "notes_on_the_results": {"notes": ["ε∞ is 2.77 and ε₀ is 8.75, and 1/ε∞ − 1/ε₀, as a mean over directions, is 0.245. The longitudinal polar modes that screen most lie between 13 and 154 meV. One mean stands for them only roughly.", "Electrons, at Γ: the conductivity mass is 0.50, and α uses ⟨√m⟩² = 0.50. Summed over the polar modes, α is 3.04, and with a mean phonon of 54 meV the length √(ħ/2mω) is 11.8 Å. The polaron is bound by 172 meV, and its mass is 0.95.", "Holes, at the zone-boundary point k = (0, 0.5, −0.5): the conductivity mass is 4.5, and α uses ⟨√m⟩² = 5.4. Summed over the polar modes, α is 9.82, and with a mean phonon of 55 meV the length √(ħ/2mω) is 3.6 Å. The polaron is bound by 726 meV, and its mass is 2200. With the band's anisotropy, the coupling is taken to add to the polaron's mass as α = 13.48 would in a round band. By direction and band, the masses run from about 2.3 to 24 or more, so one mass stands for them only roughly. The polaron's binding and mass count as no value, since so strongly coupled a carrier may well trap itself and hop, which a large polaron's model doesn't describe."]}, "run_times": {"this_property": ["r²SCAN DFPT Γ-point phonons, permittivity and Born charges with their ground state (21 atoms, 40 k-points, further k-points of its own for the field's response): 60 s on 16 vCPUs (Intel Xeon).", "r²SCAN single point with band energies, 2 runs (21 atoms, 40 k-points, bands at 189 k-points): 10 to 25 s each on 16 vCPUs.", "Together these used 25 vCPU-minutes."]}}